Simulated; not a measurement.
{"material": "amorphous Sc₂Si₂O₇ on Ge", "family": "amorphous insulators on silicon, germanium and other cubic channels", "design": {"channel": "Ge", "host": "Sc", "guest": "Si", "share": 0.5, "nitrogen": 0}, "what": "band alignment of amorphous Sc₂Si₂O₇ and Ge(001), as the mean of 10 stacks", "method": "A stack is periodic, with two abrupt interfaces on Ge(001), and has no native oxide, interlayer, hydrogen or fixed charge. The insulator has just enough extra anions to take the electrons of the faces' cut bonds. The insulator was melted and quenched between the faces by the learned potential PET-MAD, with every mass set to 25 u, under restraints that keep the channel whole, its back bonds free of anions, the anions apart and the film unpolarised. Then r²SCAN relaxed it for up to about eight steps at one k-point, with the channel's inner planes held, and lined up the two sides by the potentials at their atoms. The insulator's edges are medians over 6 cells of the glass alone, which PET-MAD quenched and r²SCAN relaxed. They are from PBE0 with 1/ε∞ of exact exchange, in one snapshot of PET-MAD's zero-point and 300 K vibrations. The channel's edges are HSE06's at r²SCAN's lattice, with the valence edge raised as spin–orbit coupling raises r²SCAN's. The code is our DFT code, but for the channel's lattice and spin–orbit shift and the glass's ε∞, which are VASP's. The optical permittivity is from r²SCAN in VASP.", "check_against_measurements": {"summary": "This method failed its check, against internal photoemission from one group on 12 channels and photoemission from seven groups on silicon. Between channels, a change in the insulator's conduction edge over the channel's valence edge was 0.68 eV off (root mean square), where 0.5 was allowed and predicting no change gives 0.70. A change of insulator was 0.69 eV off for electrons, against 0.64, and 0.87 for holes, against 0.92. Without silica, both were about twice as far off as predicting no change. Against internal photoemission, the conduction edges of insulators other than silica lay 0.5 eV too low on silicon, on average, and 0.5 eV too high on germanium. Barriers for holes were 0.7 eV too high on average, and Al₂O₃'s and HfO₂'s on silicon 0.9 to 2.3 eV too high. Nine of the alloy channels weren't compared, SiGe among them. The channel's gap, which the barrier for electrons subtracts, is unchecked, as are the density, the permittivity and the bonds.", "properties": {}}, "caveats": ["The potential feels no long-range field, and it sets where the ions near the interface end up, and so the interface's dipole. Melting eight pairs again in r²SCAN moved their mean barriers by up to 0.7 eV, and the standard errors leave that out.", "A stack has a gap if r²SCAN gives it over 0.3 eV at its one k-point. The others are averaged in, and the mean is unsound if they are the majority.", "By our own rule, a cell is partly crystallised if its cations' strongest Bragg peak is over half a perfect crystal's. Glassy ones have 0.15 to 0.4 of it, and some lie between.", "The hybrid's gaps of these glasses can miss those of real films by about 2 eV either way. Silica's is 9.9 eV against a measured 8.9 (Afanas'ev and Stesmans, 2000)."], "percent_of_stacks_with_a_gap": 80.0, "channel_gap_ev": 0.618, "values": {"electron_barrier_ev": 3.329, "hole_barrier_ev": 3.513, "insulator_gap_ev": 7.461, "density_g_cm3": 2.704, "optical_permittivity": 2.813}, "standard_errors_of_sampling": {"electron_barrier_ev": 0.153, "hole_barrier_ev": 0.162, "insulator_gap_ev": 0.111, "density_g_cm3": 0.018, "optical_permittivity": 0.021}, "standard_deviation_between_stacks_ev": 0.415, "with_the_glass_edges_from": {"r2scan": {"electron_barrier_ev": 2.399, "hole_barrier_ev": 1.838}, "hse06": {"electron_barrier_ev": 2.809, "hole_barrier_ev": 2.578}, "dielectric_dependent_pbe0_at_rest": {"electron_barrier_ev": 3.468, "hole_barrier_ev": 3.615}}, "partly_crystallised_but_counted_with_the_rest": {"stacks": "0 of 10", "cells_of_the_glass": "0 of 6"}, "definitions": "The barrier for holes is the channel's valence edge less the insulator's, and that for electrons is the insulator's conduction edge less the channel's. By our own rule, the glass's valence edge passes over one filled level for every 20 anions, which in oxides usually puts it 0.2 to 0.7 eV under the highest, and with nitrogen can put it further. Its conduction edge passes over up to as many empty levels that are spread over fewer than ten atoms.", "run_times": ["r²SCAN and HSE06 on the channel's crystal in our DFT code (8 atoms): 44 s on 16 vCPUs (Intel Xeon).", "melt, quench and vibrations of the glass with PET-MAD, 6 runs (110 atoms): 1,724 to 2,504 s each on 4 vCPUs (AMD EPYC).", "r²SCAN relaxation of the glass in our DFT code, 6 runs (110 atoms): 144 to 370 s each on 16 vCPUs (AMD EPYC, Intel Xeon).", "levels of the glass in our DFT code, once with HSE06 and twice with dielectric-dependent PBE0, 6 runs (110 atoms): 204 to 1,012 s each on 16 vCPUs (AMD EPYC).", "melt and quench of the insulator on the channel with PET-MAD, 10 runs (236 atoms): 1,069 to 1,780 s each on 16 vCPUs (AMD EPYC).", "r²SCAN relaxation of the stack in our DFT code, 10 runs (236 atoms): 254 to 833 s each on 16 vCPUs (AMD EPYC, Intel Xeon)."]}